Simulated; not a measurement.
{"title": "AlCH₃(g) + H* → AlH(CH₃)*, at a surface In atom on H-covered InN(0001)", "sort": "insertion in a surface bond", "process": "epitaxy on InN from the vapour, or its doping, pretreatment or contamination", "equation": "AlCH₃(g) + H* → AlH(CH₃)*", "surface": "H-covered InN(0001): the face that ends in In. Three top atoms in four bear H. The site is a surface In atom. In the equation, * marks a group on the surface.", "molecules": ["monomethylaluminium"], "series": [{"series": "insertion in a surface bond, as the crystal changes (reaction: AlCH₃(g) + H* → AlH(CH₃)*; face: (0001); cover of the other sites: H)", "what_changes": "the crystal", "here": "InN, at a surface In atom, with one top atom in four uncovered"}, {"series": "insertion in a surface bond, as the reaction changes (crystal: InN; face: (0001); cover of the other sites: H; at a surface In atom, with one top atom in four uncovered)", "what_changes": "the reaction", "here": "AlCH₃(g) + H* → AlH(CH₃)*"}, {"series": "insertion in a surface bond, as the face changes (reaction: AlCH₃(g) + H* → AlH(CH₃)*; crystal: InN; cover of the other sites: H)", "what_changes": "the face", "here": "(0001), at a surface In atom, with one top atom in four uncovered"}], "method": {"slab": "The slab has 8 atomic layers, and was built at the bulk's r²SCAN+rVV10 lattice constants. Its lowest two layers are held, as is the underside's ending of H on three dangling bonds in four and BF₃ on the fourth. The top's reconstruction and cover were chosen, and weren't tested against others. For this record DFT relaxed all but the 45 held atoms of the slab's 126 (In₄₈B₃N₄₈H₁₈F₉), in a periodic cell of 12.25 by 12.25 Å at 120° (1.30 nm²) that is 27.5 Å high.", "dft": "Plane-wave PAW DFT in our DFT code, with a cutoff of 570 eV (around which the plane waves fade out), a 2×2 mesh of k-points shifted from Γ by 0.5 and 0.5 of a step, Gaussian smearing of 0.02 eV and a dipole correction. Each gas is one molecule in a box, at the same cutoff. Structures were converged on r²SCAN+rVV10's own forces, to 0.03 eV/Å unless a doubt says otherwise, by our optimiser, in which a learned potential only chooses the next point. Each energy is then a single point with a search for lower electronic states, magnetic ones included. The values in HSE06-D3(BJ), rev-vdW-DF2 and RPBE are such single points on r²SCAN+rVV10's structures, and not those methods' own minima or saddles. RPBE has no dispersion term, so can put a state that dispersion binds, as it does a large adsorbed molecule, far too high.", "search": "Paths were searched with the potential PET-MAD (PET-MAD-S 1.6, learned from r²SCAN without spin), with D3(BJ) added. From 1 choice of reacting atoms it relaxed 112 poses with the bonds half made, tried to climb from 22 of them to saddles, and drove the bonds from 10 other starts, and found 11 paths, repeats included. 2 of the lowest paths were then tried in DFT. The record gives one that runs downhill from the gas if there is one, and otherwise the lowest, preferring those without side reactions. Each saddle has a negative curvature in DFT, and was followed down on both sides. A lower path, or another reaction altogether, may exist. Any barrier between the gas and the path's start wasn't searched for in DFT.", "zero_point_terms": "They are harmonic, from the vibrations of 10 atoms at and around the reacting bonds, with all the others held. Each is for r²SCAN+rVV10's own states, and needn't suit a method whose value is between others.", "warnings": "The optimiser's points go through the program's interface for dynamics, which can warn of a trajectory's energy whenever the search jumps to an unrelated structure. A real change of electronic state at a given structure shows against its single point, and is then listed as a doubt."}, "known_errors": ["This sort of step hasn't been checked against measurements. Where 17 of our saddles' energies from the gas were set against experiments, mostly for small molecules on silicon and metals, r²SCAN+rVV10 was off by 0.38 eV on average (70% of their mean size), and too low in 16. On the same structures the error was 0.30 eV (55%) in rev-vdW-DF2, 0.28 eV (51%) in RPBE.", "In 94 random steps of this kind, a second search with two to four times the tries found a path more than 0.1 eV lower, or one with no barrier, in 6, where barriers averaged 1.0 eV. Six slower ones hadn't ended, and neither search can find a mechanism that wasn't among its routes.", "On our structures, mostly of non-metals, VASP's single points repeated 133 of r²SCAN+rVV10's barriers to 0.008 eV on average (1% of their mean size), and 159 reaction energies to 0.012 eV (1%). A finer k-mesh moved such values by under 0.01 eV on average (under 1%), and by 0.17 eV at most.", "Energies are electronic ones, extrapolated to no smearing, with no zero-point, thermal or entropy terms and no spin–orbit coupling. They hold for this slab and coverage, and the slab's size wasn't varied for this case."], "doubts": ["Some of these results are doubtful; see the notes after them."], "reacting_bonds": {"site_and_mechanism": "the Al atom enters the In–H bond", "bonds_to_form": ["Al127–In6", "Al127–H125"], "bonds_to_break": ["In6–H125"]}, "outcome": "One saddle was found on the path.", "values": [{"quantity": "barrier", "definition": "The energy of the saddle less that of the path's start.", "eV": null}, {"quantity": "saddle's energy from the gas", "definition": "The energy of the saddle less that of the reactants apart. It's negative where the saddle lies below the gas's level.", "eV": {"r²SCAN+rVV10": -2.18, "HSE06-D3(BJ)": -2.06, "rev-vdW-DF2": -1.81, "RPBE": -1.09}, "agreement": "The slab's 3 methods with dispersion agree on the sign, and span 0.37 eV, or 17% of r²SCAN+rVV10's value. RPBE, without dispersion, has the same sign as r²SCAN+rVV10.", "zero_point_term_to_add_eV": {"r²SCAN+rVV10": 0.08}}, {"quantity": "reverse barrier", "definition": "The energy of the saddle less that of the path's end.", "eV": {"r²SCAN+rVV10": 0.52, "HSE06-D3(BJ)": 0.6, "rev-vdW-DF2": 0.49, "RPBE": 0.65}, "agreement": "The slab's 3 methods with dispersion span 0.11 eV, or 21% of r²SCAN+rVV10's value.", "zero_point_term_to_add_eV": {"r²SCAN+rVV10": -0.03}}, {"quantity": "adsorption energy", "definition": "The energy of the path's start less that of the reactants apart. It's negative where the gas binds, before it reacts. Only places near the reacting sites were searched.", "eV": null}, {"quantity": "reaction energy", "definition": "The energy of the path's end less that of the reactants apart. It's negative where the step releases energy. The product is the minimum in which this path ends, and may not be the lowest.", "eV": {"r²SCAN+rVV10": -2.71, "HSE06-D3(BJ)": -2.66, "rev-vdW-DF2": -2.3, "RPBE": -1.74}, "agreement": "The slab's 3 methods with dispersion agree on the sign, and span 0.41 eV, or 15% of r²SCAN+rVV10's value. RPBE, without dispersion, has the same sign as r²SCAN+rVV10.", "zero_point_term_to_add_eV": {"r²SCAN+rVV10": 0.1}}], "rate_constants": {"about": "log₁₀ of rates in s⁻¹ over one saddle at one site, by harmonic transition-state theory. Each takes its method's energies, and r²SCAN+rVV10's quantum vibrations of the atoms that the zero-point terms cover, with those under 50 cm⁻¹ raised to that. The spread is that of the methods with dispersion. It isn't the whole error, since tunnelling, other paths, anharmonic motion and the other atoms' entropy are left out. None is given where a barrier is too low for the theory, or from a molecule that the method binds by under 3kT. They haven't been checked against measurements, and aren't rates of growth or etching.", "tables": [{"of": "Backwards from the path's end over the saddle.", "rates": [{"celsius": 400, "log10_per_second": {"r²SCAN+rVV10": 9.2, "HSE06-D3(BJ)": 8.7, "rev-vdW-DF2": 9.5, "RPBE": 8.3}, "spread_in_decades": 0.8}, {"celsius": 550, "log10_per_second": {"r²SCAN+rVV10": 10.0, "HSE06-D3(BJ)": 9.5, "rev-vdW-DF2": 10.2, "RPBE": 9.2}, "spread_in_decades": 0.7}, {"celsius": 700, "log10_per_second": {"r²SCAN+rVV10": 10.4, "HSE06-D3(BJ)": 10.1, "rev-vdW-DF2": 10.6, "RPBE": 9.8}, "spread_in_decades": 0.5}]}]}, "notes": ["HSE06-D3(BJ)'s values are less sure, since the program warned of the path's start (gap may close)."], "states": {"about": "All of these are r²SCAN+rVV10's, unless a key names another method. An atom's number is its place in the cell, and a bonded neighbour is any atom within about 1.3 times the sum of the covalent radii, which at a saddle can be a mere contact. Energies count from the surface before the step, with any arriving gas far away. An imaginary wavenumber is from DFT's curvature along a direction that the optimiser's model gave, so its size is a lower limit. Stiff vibrations are the harmonic ones above 1300 cm⁻¹, of the atoms around the reacting bonds alone. A slab's gap and edges are those of the whole thin slab at its k-points, surface states and underside included, so they aren't the material's own. Those points omit Γ, so they can overstate even the slab's gap, and serve only to compare states. Where a molecule has no bound empty level, its LUMO is a state of its box. The dipole is the whole cell's, and is positive where its positive end is on top.", "in_order": [{"state": "the surface before the step", "is": "a minimum", "lengths_Å": {"In6–H125": 1.73}, "stiff_vibrations_per_cm": [1778], "bonded_neighbours_Å": {"In6": "H125 1.73, N17 2.18, N16 2.20, N20 2.20", "H125": "In6 1.73"}, "bader_charges_e": {"In6": 1.39, "H125": -0.34}, "gap_eV": {"r²SCAN+rVV10": 1.37, "HSE06-D3(BJ)": 1.99}, "band_edges_from_the_vacuum_eV": {"r²SCAN+rVV10": {"highest_filled": -6.63, "lowest_empty": -5.27}, "HSE06-D3(BJ)": {"highest_filled": -7.07, "lowest_empty": -5.08}}, "dipole_e_Å": 0.76}, {"state": "the arriving gas", "is": "a molecule of AlCH₃", "stiff_vibrations_per_cm": [1418, 1418, 2980, 3055, 3056], "bonded_neighbours_Å": {"Al127": "C128 1.98"}, "bader_charges_e": {"Al127": 0.81}, "homo_lumo_gap_eV": {"r²SCAN+rVV10": 2.89, "HSE06-D3(BJ)": 3.46}}, {"state": "the path's start", "is": "a minimum", "energy_eV": -2.77, "lengths_Å": {"Al127–In6": 2.81, "Al127–H125": 1.67, "In6–H125": 2.07}, "stiff_vibrations_per_cm": [1430, 1444, 1555, 2991, 3046, 3077], "bonded_neighbours_Å": {"In6": "H125 2.07, N17 2.09, N20 2.10, N16 2.24", "H125": "Al127 1.67, In6 2.07", "Al127": "H125 1.67, H119 1.67, C128 1.96, N16 1.96"}, "bader_charges_e": {"In6": 1.44, "H125": -0.69, "Al127": 2.37, "sum over the atoms from the gas": 1.62}, "gap_eV": {"r²SCAN+rVV10": 0.47, "HSE06-D3(BJ)": 0.58}, "dipole_e_Å": 1.46, "other_bonds_since_the_reactants": "N16–Al127 and H119–Al127 formed"}, {"state": "the saddle", "is": "a saddle", "energy_eV": -2.18, "lengths_Å": {"Al127–In6": 2.77, "Al127–H125": 1.59, "In6–H125": 3.23}, "angles_deg": {"H125–In6–Al127": 30, "In6–H125–Al127": 59}, "imaginary_wavenumber_per_cm": 221, "stiff_vibrations_per_cm": [1433, 1447, 1853, 2984, 3034, 3069], "bonded_neighbours_Å": {"In6": "N17 2.15, N20 2.17, N16 2.28", "H125": "Al127 1.59", "Al127": "H125 1.59, H119 1.73, C128 2.01, N16 2.33"}, "bader_charges_e": {"In6": 0.89, "H125": -0.7, "Al127": 2.25, "sum over the atoms from the gas": 1.52}, "gap_eV": {"r²SCAN+rVV10": 0.35, "HSE06-D3(BJ)": 0.48}, "dipole_e_Å": 1.12, "other_bonds_since_the_reactants": "In1–C128, N16–Al127 and H119–Al127 formed"}, {"state": "the path's end", "is": "a minimum", "energy_eV": -2.71, "lengths_Å": {"Al127–In6": 2.71, "Al127–H125": 1.58, "In6–H125": 3.86}, "stiff_vibrations_per_cm": [1440, 1467, 1910, 2946, 3009, 3032], "bonded_neighbours_Å": {"In6": "N17 2.21, N20 2.24, N16 2.28, Al127 2.71", "H125": "Al127 1.58", "Al127": "H125 1.58, H119 1.81, C128 2.01, In6 2.71"}, "bader_charges_e": {"In6": 0.6, "H125": -0.73, "Al127": 2.13, "sum over the atoms from the gas": 1.37}, "gap_eV": {"r²SCAN+rVV10": 0.81, "HSE06-D3(BJ)": 1.22}, "dipole_e_Å": 0.89, "other_bonds_since_the_reactants": "In1–C128 and H119–Al127 formed"}]}, "structures": {"about": "Positions in Å of the reacting groups and the atoms that hold them, with the vacuum along +z. The slab is periodic in its plane, so two bonded atoms may be printed a cell apart. The minima and saddles are r²SCAN+rVV10's.", "the path's start": "In1 3.99 -0.16 16.88; In6 3.99 3.67 17.04; N16 5.09 1.74 16.82; N17 1.96 3.55 16.56; N20 5.16 5.35 16.56; H119 6.75 1.91 19.04; H125 4.39 3.27 19.04; Al127 5.10 1.77 18.79; C128 4.24 0.27 19.71; H129 4.69 -0.72 19.57; H130 4.40 0.50 20.77; H131 3.15 0.19 19.60", "the saddle": "In1 4.04 -0.07 17.03; In6 3.97 3.67 17.38; N16 5.10 1.79 16.76; N17 1.98 3.56 16.56; N20 5.13 5.31 16.57; H119 6.85 1.58 18.98; H125 5.18 2.89 20.27; Al127 5.14 1.83 19.08; C128 4.23 0.11 19.59; H129 4.60 -0.90 19.36; H130 4.49 0.21 20.66; H131 3.13 0.09 19.59", "the path's end": "In1 4.08 0.01 16.99; In6 4.09 3.52 17.52; N16 5.10 1.77 16.46; N17 2.07 3.55 16.61; N20 5.12 5.27 16.59; H119 6.74 1.94 19.03; H125 5.43 2.90 21.08; Al127 5.08 2.24 19.69; C128 4.31 0.38 19.70; H129 4.95 -0.43 19.30; H130 4.23 0.10 20.76; H131 3.27 0.26 19.35"}, "notes_on_the_results": {"doubts": ["In at least one state a carrier lies partly on the slab's held underside, so the energies may differ from a thick crystal's."]}, "run_times": ["relaxations with the learned potential PET-MAD and D3(BJ) (126 atoms): 32 s on 8 vCPUs (Intel Xeon).", "search for the step's paths with the learned potential PET-MAD and D3(BJ) (131 atoms): 1,405 s on 16 vCPUs (AMD EPYC).", "r²SCAN+rVV10 relaxation in our DFT code, with the learned potential PET-MAD choosing the steps, 2 runs (126 to 131 atoms): 115 to 196 s each on 16 vCPUs (AMD EPYC, AMD EPYC 9755).", "r²SCAN+rVV10 single point in our DFT code, with a search for lower electronic states, 5 runs (126 to 131 atoms): 293 to 817 s each on 16 vCPUs (AMD EPYC, Intel Xeon).", "r²SCAN+rVV10 relaxation of a molecule in our DFT code, with the learned potential PET-MAD choosing the steps (5 atoms): 22 s on 8 vCPUs (AMD EPYC).", "r²SCAN+rVV10 single point of a molecule in our DFT code, with a search for lower electronic states (5 atoms): 33 s on 8 vCPUs (AMD EPYC).", "r²SCAN+rVV10 search for saddles and their ends in our DFT code, with the learned potential PET-MAD choosing the steps (131 atoms): 1,196 s on 16 vCPUs (AMD EPYC).", "rev-vdW-DF2 single point of a molecule in our DFT code, with a search for lower electronic states (5 atoms): 14 s on 8 vCPUs (AMD EPYC).", "RPBE single point of a molecule in our DFT code, with a search for lower electronic states (5 atoms): 26 s on 8 vCPUs (Intel Xeon).", "HSE06-D3(BJ) single point of a molecule in our DFT code, with a search for lower electronic states (5 atoms): 14 s on 8 vCPUs (AMD EPYC).", "rev-vdW-DF2 single point in our DFT code, with a search for lower electronic states (126 atoms): 184 s on 16 vCPUs (Intel Xeon).", "RPBE single point in our DFT code, with a search for lower electronic states (126 atoms): 194 s on 16 vCPUs (Intel Xeon).", "HSE06-D3(BJ) single point in our DFT code, with a search for lower electronic states (126 atoms): 1,958 s on 16 vCPUs (Intel Xeon).", "rev-vdW-DF2 single points on 3 structures in our DFT code, with a search for lower electronic states (131 atoms): 1,337 s on 16 vCPUs (Intel Xeon).", "RPBE single points on 3 structures in our DFT code, with a search for lower electronic states (131 atoms): 461 s on 16 vCPUs (AMD EPYC).", "HSE06-D3(BJ) single points on 3 structures in our DFT code, with a search for lower electronic states (131 atoms): 3,835 s on 16 vCPUs (AMD EPYC).", "r²SCAN+rVV10 force constants by finite differences in our DFT code, 4 runs (126 to 131 atoms): 609 to 1,629 s each on 16 vCPUs (AMD EPYC).", "r²SCAN+rVV10 force constants by finite differences in our DFT code (5 atoms): 126 s on 8 vCPUs (Intel Xeon)."]}